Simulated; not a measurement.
{"formula": "Li2Ca3NpO6", "space_group": "C2/m", "property": "magnetic ground state among collinear orders", "method": {"name": "r²SCAN", "program": "dft", "known_error": "On compounds of Ce, Yb and the actinides in our tests, it told rightly whether a magnet has a net moment or is an antiferromagnet in 29 of 41, and gave moments to 30 of 43 that have no magnetic order."}, "notes": ["The moments are spins alone, and a site's is that within a sphere whose radius is about 0.4 of its atom's shortest bond.", "The values with spin–orbit coupling rest on a further run, with no atom moved and the spins started along c. All the others leave it out. A small change in an actinide's spin doesn't show that the coupling matters little.", "A partly filled 5f shell has several states in r²SCAN, and a calculation can end in one that is up to 0.1 eV per atom above the lowest, with another gap and another ranking of the magnetic orders.", "The moments on neptunium are the spins alone, without the orbital moment, which opposes the spin and is usually as large or larger. The real moments on neptunium, and their order, may be quite different, or they may vanish.", "r²SCAN puts the filled 5f levels of neptunium too high and the empty ones too low, so the real gap may be much wider than r²SCAN's, as it was by 1.5 to 2 eV in our tests of three dioxides."], "caution": "Some of these results are doubtful; see the notes after them.", "structure": {"cell": {"a": 5.725, "b": 9.968, "c": 5.73, "beta": 108.71}, "sites": [["Li", "4g", 0, 0.1646, 0], ["Ca", "2c", 0, 0, 0.5], ["Ca", "4h", 0, 0.3246, 0.5], ["Np", "2b", 0, 0.5, 0], ["O", "4i", 0.2663, 0, 0.2476], ["O", "8j", 0.2439, 0.3409, 0.2457]], "relaxed_in": "r²SCAN", "starting_structure": "a calculated one from the Alexandria database"}, "values": {"magnetic_order": "antiferromagnetic", "kind_of_order_is_decided_in_this_method": true, "net_moment_μB_per_formula_unit": 0.0, "site_moments_μB": {"Np": [2.58, -2.58]}, "with_spin_orbit": {"sizes_of_spin_moments_μB": {"Np": 2.45}}, "without_it_on_the_same_k_points": {"sizes_of_spin_moments_μB": {"Np": 2.58}}, "list_of_orders": [{"order": "the ground state's order (spins opposed in half of the Np–Np pairs at 5.73 Å and all at 5.75 Å)", "energy_meV_per_magnetic_atom": -0.7}, {"order": "spins opposed in all of the Np–Np pairs at 5.73 Å and half at 5.75 Å", "energy_meV_per_magnetic_atom": -0.7}, {"order": "spins opposed in half of the Np–Np pairs at 5.73 Å and half at 5.75 Å", "energy_meV_per_magnetic_atom": -0.4}, {"order": "spins opposed in half of the Np–Np pairs at 5.73 Å and none at 5.75 Å", "energy_meV_per_magnetic_atom": -0.3}, {"order": "parallel spins", "energy_meV_per_magnetic_atom": 0}]}, "ground_state": {"method": "r²SCAN", "program": "dft", "energy_above_hull_meV_per_atom": 67}, "notes_on_the_results": {"notes": ["By their coarse meshes of k-points, the list's energies can be several meV off.", "The lowest orders that were compared lie within 1 meV per magnetic atom of each other, so in this method the crystal would order only below about 10 K, if at all, unless other pairs of spins couple more strongly.", "Spins are opposed in half of the Np–Np pairs at 5.73 Å and in all at 5.75 Å.", "This is the lowest state found from seven collinear starts. The list's distances and energies, per Np, are from rougher runs with fewer k-points, on the structure relaxed from parallel spins. With the full k-points, and relaxed only where that promised a gain, this state lies 0.7 meV per Np below parallel spins. Relaxing this order promised next to no gain, so its structure is the one to which the parallel start relaxed. The list leaves out further states, from −0.2 up."]}}